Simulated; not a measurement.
{"formula": "RhSi3P2", "space_group": "P1", "property": "refractive index and optical absorption", "method": {"name": "r²SCAN by independent particles, moved to HSE06's gap, without excitons, local fields, phonons or spin–orbit coupling", "program": "dft", "known_error": "In our tests on 54 crystals with direct gaps over 1.2 eV, it missed the refractive index measured below the gap by 3% on average, while Abbe numbers were about a quarter too high, and absorption near the edge was often only half the measured."}, "notes": ["The onsets share the error of HSE06's gap. In our tests on 13 compounds of Ru, Rh or Os without moments, to which it gave under 2.3 eV, HSE06's gap was always wider than the measured one, by 0.35 eV on average.", "Coordinates of k are in the reciprocal axes of the conventional cell."], "values": {"refractive_index_at_long_wavelengths": 3.88, "electronic_permittivity": 15.1, "refractive_index_at_589_nm": 4.53, "refractive_index_at_589_nm_by_polarisation": {"at 26° from c": 4.3, "at 20° from a": 4.57, "at 20° from b": 4.9}, "birefringence_at_long_wavelengths": 0.221, "birefringence_at_589_nm": 0.606, "abbe_number": null, "onset_of_direct_absorption_at_1_per_μm_eV": 1.59, "onset_above_band_gap_eV": 0.61, "onset_of_direct_absorption_at_10_per_μm_eV": 1.78, "direct_absorption_at_589_nm_per_μm": 26, "efficiency_of_an_ideal_solar_cell_0.5_μm_thick_by_direct_absorption_percent": 16.1}, "structure": {"cell": {"a": 5.125, "b": 5.528, "c": 7.534, "alpha": 95.21, "beta": 93.19, "gamma": 109.65}, "sites": [["Rh", "1a", 0, 0, 0], ["Rh", "1a", 0.1243, 0.2476, 0.3936], ["Si", "1a", 0.1931, 0.7245, 0.8249], ["Si", "1a", 0.3357, 0.997, 0.2256], ["Si", "1a", 0.4802, 0.2779, 0.6365], ["Si", "1a", 0.6973, 0.6106, 0.083], ["Si", "1a", 0.778, 0.2464, 0.1697], ["Si", "1a", 0.8144, 0.8725, 0.4949], ["P", "1a", 0.3173, 0.3875, 0.8951], ["P", "1a", 0.4303, 0.6513, 0.3089], ["P", "1a", 0.6288, 0.9687, 0.7512], ["P", "1a", 0.9189, 0.523, 0.5692]], "relaxed_in": "r²SCAN", "starting_structure": "a calculated one from the Alexandria database"}, "ground_state": {"method": "r²SCAN", "program": "dft", "energy_above_hull_meV_per_atom": 75, "magnetic_order": "none"}, "notes_on_the_results": {"notes": ["Every transition is moved up by 0.42 eV, which makes the least direct gap 1.57 eV, as in HSE06. The band gap in HSE06 is 0.98 eV, and without phonons nothing is absorbed between the two.", "The transition across r²SCAN's least direct gap, at a point near k = (0.55, −0.26, 0.28), is weak: its Kane energy 2|p|²/m is 0.65 eV, as a mean over polarisations. The first transition at that point whose mean Kane energy is 1 eV or more lies 0.53 eV higher.", "Some polarisation reaches 1 per μm at 1.57 eV, and at 1.67 eV all of them do, a spread of 0.10 eV. The first polarisation lies at 25° from c and the last at 19° from b, 89° apart.", "Up to 9 eV, the mean ε₂, smoothed, has a peak of 20 at 3.9 eV.", "Light of 589 nm lies above the direct gap, so the index there is the real part of a complex one, which we haven't tested and which can change fast with the wavelength. The mean index doesn't rise from 656 nm to 486, where it is 4.72 and 4.49, so it has no Abbe number.", "Sunlight (AM1.5G) offers 49.2 mA/cm² above the band gap of 0.98 eV, of which a film 500 nm thick on a mirror, with no reflection at its front, absorbs 25.9 by direct transitions. With only the radiative loss of a perfect absorber with that gap, a film's efficiency would be 16.1%. With so indirect a gap a real film also absorbs with a phonon's help, as silicon does, and could be far more efficient.", "The remaining notes are on the crystal's structure and ground state.", "At its size, the gap in r²SCAN is typically 20 to 40% too narrow, by our tests, and can be under half the real one."]}, "run_times": {"this_property": ["HSE06 single point with band energies (12 atoms, 80 k-points, bands at 12 k-points): 47 s on 16 vCPUs (AMD EPYC).", "r²SCAN single point with independent-particle optics, 2 runs (12 atoms, 180 k-points): 19 s (1 k-point for the optics, 27 empty bands) and 2.1 min (51 empty bands) on 16 vCPUs (AMD EPYC).", "Together these used 51 vCPU-minutes."]}}